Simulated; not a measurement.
{"film": "amorphous In–Ga–Zn oxide (In:Ga:Zn = 2:1:2)", "defect": "one added H", "method": "Plane-wave PAW DFT in VASP 6.6.1, with the potentials In_d, Ga_d_GW, Zn, O and H, at 450 eV, in a periodic amorphous cell of about 72 metal atoms, made self-consistent at the one k-point (¼, ¼, ¼). Each run begins with a rough one in PBEsol, which in a charged cell gives a BRMIX warning, as it starts from neutral atoms. Every run is a single point at a structure that r²SCAN relaxed in our DFT code, in a cell that a learned potential had quenched. A defect's structure is a minimum from a search about one site. It needn't be the lowest there, nor its charge the stable one. The cell has one defect for about 100 O, and a uniform background cancels any charge. Its O are matched to the perfect film's by the least movement, which also names any vacant site, and a distance from the defect is from the nearest of that site and its H. r²SCAN and LAK are meta-GGAs, and HSE06 is a screened hybrid. A shift is a core electron's binding energy, as XPS sees it, less its element's mean in the perfect cell. An initial-state shift has no hole, and is that of the depth of r²SCAN's 1s level, for the metals too. A shift with the hole comes from the cost in total energy of taking an electron from one atom's O 1s, In 3d, Ga 2p or Zn 2p shell and out of the cell, while the valence electrons relax, without spin, and the atoms and the other core electrons are held. That cost less the 1s level's depth is set against its mean over eight O, or two atoms of that metal, drawn at random from the perfect cell, and the difference is added to the initial-state shift. A defect's cell is aligned with the perfect one on the levels of the half of the atoms that lie furthest from the defect. The atoms described are any hydroxyl's O, the nearest metal to any H on metal and, where electrons are trapped, the nearby metal or pair of metals whose spheres gain most s electrons in r²SCAN. Beside an H, those must also match the metals that hold the electrons in our DFT code. If that leaves no O or no metal, the most changed one is added, which is that within 4 Å whose 1s level the defect moves most, up or down. In, Ga and Zn count as bonded to O within 2.65, 2.35 and 2.5 Å, and to H within 2.45, 2.2 and 2.25, and H to O within 1.3.", "film's_making": "The film is modelled by 7 cubic, periodic and stoichiometric cells of 161 atoms, with no surface and no hydrogen of their own. A learned potential cooled each from a melt, at 10 K/ps from 1,900 to 700 K, at no pressure. 1 more of this film's cells was dropped for beginning to crystallise. r²SCAN relaxed the cells to zero pressure, though a cube keeps a shear stress of about 1 GPa, and aged them: it put a vacancy (neutral, and +2) or a proton at each O, or a hydride beside each metal atom, relaxed, undid that and relaxed again, and kept any form that was over 0.04 eV lower with no O–O or metal–metal bond. A wider search can still find lower ones. A sputtered or ALD film isn't made so, and its structure may differ.", "known_errors": "An initial-state shift can have the wrong sign beside a defect: in our first 450 or so defects, r²SCAN's hole added 0.4 to 1.0 eV at a hydroxyl, and took 0.3 to 1.0 eV from a metal with trapped electrons, 0.2 ± 0.1 from a hydride's metal and 0.1 ± 0.2 from an O beside a vacancy. Beside a charged defect that was alone, with no free carriers, the shifts would be roughly 0.2 eV higher for each positive charge and lower for each negative one, which can be 100% of them, and that isn't added. The few drawn atoms leave the zero of the shifts with a hole unsure by about 0.04 eV, or 8% of a shift of 0.5 eV. In five defects' cells, a cutoff of 600 eV or four k-points moved r²SCAN's shifts by at most 0.01 eV, or 2% of their mean size. Between gases, such shifts were within about 5% of those of PySCF with all electrons, though each metal had only two or three gases. No larger cell was tried, and no second code has repeated a film.", "lab_check": "Against hydroxyls' measured O 1s shifts in eight crystalline hydroxides and oxyhydroxides, r²SCAN's were 14% (0.16 eV) off on average, mostly too small, which passes our bar of 25%. LAK's and HSE06's were 12% off. In amorphous InGaZnO₄, ZnGa₂O₄ and ZnAl₂O₄, seven separations of O 1s from a metal's line, less the same in that metal's own oxide, were 92% (0.23 eV) off in r²SCAN, which misses that bar, though the sources themselves scatter by 0.1 to 0.3 eV. The shifts of metal–metal bonds in GaSe and InSe had the right sign and were 33% too small, but are too few for a test. No shift at a vacancy or a hydride was checked.", "series": "XPS shifts: added H atoms in amorphous In–Ga–Zn oxide (In:Ga:Zn = 2:1:2)", "cell": {"name": "cell 4, site 117", "atoms_with_no_defect": "In28 Ga14 Zn28 O91", "side_Å": 12.72, "film's_density_g/cm³": 6.03}, "charge": "−1", "hydrogen_is": "H on metal", "atoms_within_4_Å_of_the_defect_or_described_below,_by_their_numbers_in_this_cell,_xyz_in_Å": "H 161: 0.00 0.00 0.00; In 0: 0.38 1.73 0.56; In 18: -0.38 -1.34 -1.38; O 90: -1.86 1.81 0.44; O 117: -0.73 -2.58 0.41; O 115: 0.42 -0.18 -2.89; O 156: 1.83 -2.04 -1.12; O 114: 2.32 1.32 1.28; Zn 42: -2.76 0.91 -0.98; O 100: 0.74 2.64 -1.40; O 81: -2.30 -0.55 -2.17; Zn 49: 0.39 -2.51 2.11; O 79: 1.88 -1.37 2.51; O 126: -0.49 2.18 2.60; Zn 43: 0.16 1.76 -3.02; Zn 56: -2.42 1.61 2.28; In 4: 3.06 -2.24 0.58; Zn 44: 2.54 0.44 2.99", "about_this_form": ["This form came from a search for H on metal, which usually isn't the lowest at this charge: in r²SCAN a hydroxyl beside a metal–metal bond is often lower.", "The film doesn't go back once this defect is undone, so its changes include a lasting rearrangement."], "atoms": [{"line": "O 1s of atom 117", "is": "the most changed O within 4 Å", "neighbours_(and_how_many_O_each_metal_has)": "Zn at 1.97 Å (4 O), Zn at 2.03 Å (4 O), In at 2.20 Å (5 O), In at 2.23 Å (6 O)", "from_the_defect_Å": 2.71, "in_the_perfect_film": "Zn at 2.03 Å (4 O), Zn at 2.08 Å (4 O), In at 2.11 Å (5 O), In at 2.25 Å (6 O)", "moved_from_there_Å": 0.11, "initial-state_shift_in_r²SCAN_eV": -0.21, "of_which_the_change_from_the_perfect_film_eV": -0.26, "shift_with_the_hole_eV": {"r²SCAN": -0.36, "LAK": -0.37, "HSE06": -0.38}}, {"line": "In 3d of atom 0", "is": "the nearest metal to an H on metal", "neighbours": "O at 2.11, 2.19, 2.24, 2.26 and 2.27 Å; H at 1.86 Å; nearest metal In at 3.26 Å", "from_the_defect_Å": 1.86, "in_the_perfect_film": "O at 2.05, 2.10, 2.15, 2.27 and 2.27 Å; nearest metal Zn at 3.21 Å", "moved_from_there_Å": 0.03, "initial-state_shift_in_r²SCAN_eV": 0.11, "of_which_the_change_from_the_perfect_film_eV": -0.13, "shift_with_the_hole_eV": {"r²SCAN": -0.07, "LAK": -0.07, "HSE06": -0.11}}], "other_atoms_within_4_Å": {"columns": "the atom (and its neighbours), its distance from the defect in Å, its initial-state shift in r²SCAN, and the change in that from the perfect film, in eV", "rows": ["In 18 (5 O and 1 H, was 5 O) 1.96 -0.26 -0.53", "O 90 (InGaZn2, was InZn2) 2.63 -0.18 -0.07", "O 115 (In2Zn) 2.92 -0.76 -0.21", "O 156 (In3Zn) 2.96 -0.57 -0.15", "O 114 (In2Zn) 2.96 -0.34 -0.17", "Zn 42 (4 O) 3.07 -0.15 0.30", "O 100 (In3Zn) 3.08 -0.04 -0.07", "O 81 (In2GaZn) 3.21 0.09 -0.16", "Zn 49 (4 O) 3.30 0.08 0.03", "O 79 (InZn3) 3.42 -0.06 0.12", "O 126 (In3Zn) 3.43 0.27 0.03", "Zn 43 (4 O) 3.50 -0.63 -0.07", "Zn 56 (4 O) 3.69 0.61 0.13", "In 4 (6 O) 3.83 0.05 0.05", "Zn 44 (4 O) 3.95 -0.08 0.17"]}, "initial-state_shifts_in_r²SCAN_of_the_cell's_91_O": {"mean_change_from_the_perfect_film_of_the_9_within_4_Å_eV": -0.1, "greatest_eV": {"here": 0.84, "at_the_same_sites_in_the_perfect_film": 0.84}, "number_over_+0.8_eV": {"here": 3, "at_the_same_sites_in_the_perfect_film": 3}}, "rough_addition_to_the_shifts_beside_the_defect_if_it_were_alone,_with_no_background_or_free_carriers,_as_a_point_charge_in_the_film's_calculated_static_permittivity_eV": -0.2, "mean_seconds_for_one_hole_on_16_vCPUs,_with_the_last_two_starting_from_r²SCAN's_orbitals": {"the start in PBEsol": 296, "r²SCAN": 640, "LAK": 770, "HSE06": 3115}, "run_times": ["r²SCAN ground state, with core levels and field gradients, in VASP, 2 runs (161 to 162 atoms): 682 to 863 s each on 16 vCPUs (AMD EPYC, Intel Xeon).", "single points with a core hole in r²SCAN, then LAK, then HSE06, in VASP, 2 runs (162 atoms): 4,738 to 4,906 s each on 16 vCPUs (Intel Xeon).", "LAK ground state, with core levels and field gradients, in VASP (162 atoms): 579 s on 16 vCPUs (Intel Xeon).", "HSE06 ground state, with core levels and field gradients, in VASP (162 atoms): 2,788 s on 16 vCPUs (AMD EPYC)."]}